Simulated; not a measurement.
{"formula": "La2BC2", "space_group": "I4/mmm", "property": "orbital make-up of the electronic states", "method": {"name": "r²SCAN, with Löwdin's projections of the states", "program": "our DFT code", "known_error": "In our tests on 61 crystals, our DFT code and VASP agreed within 0.05 eV on a centre and 1 point on a share nine times in ten, but another choice of orbitals often changes a share by 10 to 60% of itself, and typically moves a centre by 0.1 eV, or by 0.3 for an early metal's d and 0.7 for a metal's p."}, "notes": ["Our DFT code projects the states on free atoms' orbitals, made orthogonal by Löwdin's method, and our own script averages over energy, so counts and shares are approximate.", "A shell's centre is the mean energy of the middle 80% of its filled states, over all its element's atoms, and its marks are the means around their 10% and 90% points. Its count includes its share of the bonds, so a formally empty shell has one too.", "Energies are from the Fermi level, and states are counted down to −12 eV, or −17 for La 5d, B 2p and C 2p. A shell may have gaps between its marks, so its centre is a mean and needn't be a level. Weight in a distant band can pull a mark far out, and the centre too.", "Densities of states are of both spins, and are converged to about 5%, except beside narrow peaks and in dips. Those at the Fermi level are averaged over about 0.1 eV, so beside a steep edge they take in its tail.", "The rest of the states lies in shells that aren't named, such as most elements' outer s, or in no orbital, as between the atoms. Most metals' empty p shells aren't projected on, so their neighbours' counts and shares take in part of that weight.", "The d shell of La is wide enough to take in part of the neighbours' states, so its weight in the filled states and at the Fermi level can be too high.", "The f shell of La is empty in the free atom, so its count is mixed in from other states, and its weight in the filled states and at the Fermi level depends much on the projection."], "structure": {"cell": {"a": 3.939, "c": 11.199}, "sites": [["La", "4e", 0, 0, 0.3558], ["B", "2a", 0, 0, 0], ["C", "4e", 0, 0, 0.1324]], "relaxed_in": "r²SCAN", "starting_structure": "a calculated one from the Alexandria database"}, "values": {"filled_shells": {"La 5d": {"electrons_per_atom": 1.9, "centre_eV": -2.8, "lower_mark_eV": null, "upper_mark_eV": -0.5}, "La 4f": {"electrons_per_atom": 0.2, "centre_eV": -2.08, "lower_mark_eV": -5.1, "upper_mark_eV": -0.3}, "B 2p": {"electrons_per_atom": 2.3, "centre_eV": null, "lower_mark_eV": null, "upper_mark_eV": -2.9}, "C 2p": {"electrons_per_atom": 3.3, "centre_eV": -2.93, "lower_mark_eV": -6.2, "upper_mark_eV": -1.0}}, "states_at_the_fermi_level_per_eV_per_atom": 0.28, "mean_states_per_eV_per_atom_in_ranges_from_the_fermi_level": {"−1.5 to 0 eV": 0.38, "−0.3 to 0 eV": 0.28, "0 to 0.3 eV": 0.27, "0 to 1.5 eV": 0.42}, "shares_at_the_fermi_level_percent": {"La 5d": 63, "C 2p": 15, "La 4f": 11, "B 2p": 9, "the rest": 3}, "states_at_the_fermi_level_per_eV_per_atom_of_its_element": {"La 5d": 0.44, "La 4f": 0.078, "B 2p": 0.12, "C 2p": 0.1}}, "ground_state": {"method": "r²SCAN", "program": "our DFT code", "energy_above_hull_meV_per_atom": 0, "magnetic_order": "none"}, "notes_on_the_results": {"notes": ["Part of B 2p lies far down, among the s bands, which pull its lower mark down to −10.9 eV, and can pull its centre too, which comes out at −5.44 eV, so neither is given as a value.", "Part of La 5d lies far down, among the s bands, which pull its lower mark down to −8.9 eV, so that isn't given as a value.", "Within 1.5 eV of the Fermi level the density of states, per eV and atom and averaged over about 0.1 eV, is highest (0.69) at −1.00 eV. It stays above half of that from −2.38 to −0.73 eV, which reaches beyond those 1.5 eV. Within 1.5 eV of the Fermi level it is lowest (0.23) at −0.50 eV."]}, "run_times": {"this_property": ["Our DFT code, r²SCAN single point with density of states (5 atoms, 10×10×10 k-mesh, 18×18×18 k-mesh for the density of states): 10 s on 16 vCPUs (AMD EPYC)."]}}